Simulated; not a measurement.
{"formula": "Y3Ru2", "space_group": "P6_3/m", "property": "electric field gradients and quadrupole couplings", "method": {"name": "r²SCAN", "program": "dft", "known_error": "In our tests on 74 crystals, 83 quadrupole couplings of various elements lay typically 10% from the measured ones, and within 25% four times in five, though small ones can be far off."}, "notes": ["The gradients are for atoms at rest. Vzz is the tensor's principal value of largest size. A coupling is the size of eQVzz/h, for the isotope's tabulated quadrupole moment Q (Stone, IAEA, INDC(NDS)-0833, 2021). A site's number counts its element's sites in the structure's order."], "caution": "Some of these results are doubtful; see the notes after them.", "values": {"sites": {"Y": {"Vzz_1e21_V_per_m2": -5.31, "asymmetry": 0.06}, "Ru1": {"Vzz_1e21_V_per_m2": 10.4, "asymmetry": 0.0, "Vzz_axis": "along c (towards a neighbouring Ru)", "isotope": "101Ru", "quadrupole_coupling_size_MHz": 116, "highest_NQR_line_MHz": 34.8}, "Ru2": {"Vzz_1e21_V_per_m2": -0.43, "asymmetry": 0.0, "Vzz_axis": "along c", "isotope": "101Ru", "quadrupole_coupling_size_MHz": 4.73, "highest_NQR_line_MHz": 1.42}}}, "structure": {"cell": {"a": 7.7, "c": 4.62}, "sites": [["Y", "6h", 0.3838, 0.0818, 0.25], ["Ru", "2b", 0, 0, 0], ["Ru", "2c", "1/3", "2/3", 0.25]], "relaxed_in": "r²SCAN", "starting_structure": "a calculated one from the Alexandria database"}, "ground_state": {"method": "r²SCAN", "program": "dft", "energy_above_hull_meV_per_atom": 79, "magnetic_order": "none"}, "notes_on_the_results": {"notes": ["At Ru2, a coarser mesh of k-points changes the gradient by 6%.", "By Löwdin's projections, Ru1's d orbitals hold 7.48 electrons, and dxy + dx²−y² − (dxz + dyz)/2 − dz² is +0.43, with z along the axis of Vzz; Ru2's d orbitals hold 7.68 electrons, and dxy + dx²−y² − (dxz + dyz)/2 − dz² is +0.04, with z along the axis of Vzz. These counts move charge from anions to cations, so they compare only between sites with like neighbours, and to about 0.03 electron. A positive imbalance makes Vzz more positive, but uneven p orbitals, which aren't counted, often outweigh it.", "At Y, a coarser mesh of k-points may change the gradient by up to a quarter, or by 0.04 × 10²¹ V/m² where it is small.", "The remaining notes are on the crystal's structure and ground state.", "The crystal lies 79 meV per atom above another structure of this formula, one built by analogy with a form of Ru₂Al₃, in space group I4/mmm."]}, "run_times": {"this_property": ["r²SCAN single point with electric field gradients, 2 runs (10 atoms): 11 s (1,944 k-points) and 17 s (1,050 k-points) on 16 vCPUs.", "r²SCAN single point (10 atoms, 539 k-points): 51 s on 4 vCPUs (Intel Xeon).", "Together these used 11 vCPU-minutes."]}}